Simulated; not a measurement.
{"material": "amorphous Y₃₉Hf₃₈La₂₃ oxynitride with 45% N", "family": "amorphous high-κ oxides", "design": {"base": "La", "second": "Hf", "second_percent": 38, "third": "Y", "third_percent": 39, "fourth": null, "fourth_percent": 0, "nitrogen": 45}, "nominal_atomic_percent": {"Hf": 15.97, "La": 9.67, "N": 26.09, "O": 31.89, "Y": 16.39}, "method": "One cell of this glass, which learned potentials quenched from the melt and DFT then relaxed. One cell's values scatter about the glass's. Springs kept the hot anions from pairing. So fast a quench leaves more disorder than a real glass has, and the composition may really crystallise or unmix. VASP then calculated the cells in r²SCAN+rVV10 at one k-point, without spin. A cell counts as relaxed if no force is over 0.15 eV/Å. A learned potential proposes how the ions follow a strain or a field, and directions in which it slides are pinned. That can leave one cell's modulus a fifth too high. The moduli are Voigt's averages, an upper bound. Neighbours are counted within 1.32 times the cation's usual distance to its three nearest anions, and their means are over the cations. The mean bond length averages each kind of bond's median. The formation energy is from the elements' crystals and molecules, whose runs had their own cutoff and k-meshes, with no correction. The electrons' responses are plain r²SCAN's. The spectrum is of independent electrons on a finer mesh, with the empty bands raised by HSE06's shift. Tauc's line is fitted where α is 30,000 to 200,000 per cm, and no gap is given where it ends well below the cells' lowest transitions. The index is at 633 nm, from ε∞ in a finite field, with that spectrum's dispersion.", "check_against_measurements": {"summary": "Against measurements on dense films and bulk glasses of oxides and oxynitrides, this method's mean error, and its root-mean-square error in a change, were: density 1% low and 5% (45 cases); Young's modulus 18% low and 21% (29 cases); index 1% high and 3% (34 cases); dielectric constant κ 3% low and 37% (76 cases); Tauc gap 13% low and 23% (31 cases, and 1 with no value). Over amorphous materials of all sorts, they were 1% high and 2% for 50 bond lengths, and 1% high and 13% for 53 coordination numbers. No formation energy or thermal conductivity was compared.", "properties": {"density": {"bar": "met", "least_change_taken_as_resolved": "12%"}, "Young's modulus": {"bar": "missed, with an error in a change of 21% (23% among films), against a bar of 11% and 64% for predicting no change", "least_change_taken_as_resolved": "26%"}, "refractive index": {"bar": "missed, with an error in a change of 4.1% among films, against a bar of 3.5% and 19% for predicting no change", "least_change_taken_as_resolved": "7%"}, "dielectric constant κ": {"bar": "missed, with an error in a change of 37% (45% among films), against a bar of 15% and 90% for predicting no change", "least_change_taken_as_resolved": "57%"}, "Tauc gap": {"bar": "missed, with an error in a change of 23%, against a bar of 9% and 39% for predicting no change", "least_change_taken_as_resolved": "26%"}, "mean bond length": {"bar": "missed, with an error in a change of 2.7% among films, against a bar of 2% and 22% for predicting no change", "least_change_taken_as_resolved": "4%"}, "mean coordination number": {"bar": "missed, with an error in a change of 13% (15% among films), against a bar of 10% and 69% for predicting no change", "least_change_taken_as_resolved": "17%"}}}, "atoms_in_the_cell": {"Hf": 16, "La": 10, "N": 26, "O": 32, "Y": 16}, "density_g_per_cm3": 7.005, "youngs_modulus_gpa": 108.353, "mean_coordination": 5.714, "mean_bond_length_angstrom": 2.307, "formation_energy_ev_per_atom": -2.757, "static_dielectric_constant": 23.479, "refractive_index": 2.359, "tauc_gap_ev": 3.163, "bulk_modulus_gpa": 104.518, "shear_modulus_gpa": 40.82, "electronic_dielectric_constant": 5.204, "hse06_gap_between_levels_at_gamma_ev": 3.017, "failures": [], "structure_from_the_learned_potential": {"cubic_cell_side_angstrom": 11.57, "positions_angstrom": {"Hf": [[0.464, 0.958, 3.774], [4.253, 9.242, 2.727], [7.281, 8.76, 1.488], [2.569, 3.244, 3.723], [8.833, 9.472, 6.754], [4.293, 9.723, 11.226], [2.117, 4.329, 6.696], [9.926, 10.574, 0.75], [7.527, 2.015, 8.251], [10.359, 3.826, 3.725], [9.917, 9.971, 3.694], [4.378, 0.746, 4.263], [3.612, 6.574, 5.09], [10.342, 0.372, 9.628], [7.925, 4.752, 1.734], [6.636, 4.646, 4.984]], "La": [[7.963, 1.396, 4.508], [10.003, 6.579, 0.277], [7.51, 9.883, 9.737], [1.219, 8.901, 1.321], [1.728, 6.415, 10.076], [4.697, 7.13, 8.362], [0.596, 3.011, 9.311], [4.133, 1.832, 9.955], [3.858, 6.164, 1.365], [1.84, 0.71, 0.744]], "N": [[10.845, 5.485, 4.819], [8.097, 4.17, 3.726], [0.727, 11.289, 5.37], [7.509, 6.201, 5.78], [4.426, 0.936, 6.323], [10.327, 1.947, 4.583], [3.954, 5.31, 6.752], [11.342, 11.202, 2.336], [10.898, 8.214, 3.028], [8.102, 6.82, 1.861], [0.507, 0.653, 8.485], [2.797, 2.906, 8.003], [6.044, 1.002, 3.166], [9.155, 11.034, 5.388], [9.424, 2.253, 9.02], [9.566, 7.694, 7.552], [1.278, 6.391, 1.052], [9.388, 10.826, 8.273], [2.946, 7.819, 3.266], [7.139, 2.987, 6.433], [8.916, 0.354, 11.271], [10.067, 4.479, 1.693], [2.617, 1.233, 3.231], [6.321, 10.145, 0.126], [3.161, 10.278, 1.381], [8.496, 10.362, 2.272]], "O": [[8.329, 4.899, 11.103], [5.299, 6.091, 4.123], [0.021, 10.536, 10.96], [6.413, 0.363, 8.607], [1.591, 7.483, 5.593], [11.367, 2.06, 11.414], [5.01, 8.139, 1.033], [7.573, 2.681, 1.191], [0.786, 5.139, 7.918], [6.093, 3.167, 9.125], [6.223, 8.953, 3.212], [5.054, 9.297, 9.267], [4.39, 8.164, 6.154], [3.167, 11.296, 10.33], [11.448, 4.939, 10.609], [4.071, 10.336, 4.466], [6.748, 6.433, 8.993], [1.592, 2.707, 5.528], [4.133, 5.861, 10.363], [2.79, 10.359, 7.386], [5.874, 4.823, 1.112], [1.024, 8.004, 8.568], [8.979, 8.866, 11.537], [5.055, 1.558, 0.394], [2.296, 2.752, 11.07], [4.588, 3.166, 4.433], [3.179, 3.96, 1.946], [2.268, 5.11, 4.589], [6.856, 9.322, 6.994], [2.571, 8.559, 10.768], [0.633, 3.122, 2.92], [8.626, 8.612, 4.797]], "Y": [[6.22, 4.921, 10.479], [2.222, 9.552, 5.42], [4.849, 3.034, 6.858], [0.832, 6.599, 3.537], [8.39, 5.915, 7.703], [11.56, 6.948, 6.956], [1.544, 10.041, 9.235], [0.805, 4.067, 0.901], [6.981, 0.459, 1.108], [5.028, 10.593, 7.357], [9.321, 2.8, 11.378], [6.432, 8.068, 5.14], [5.256, 2.889, 2.017], [10.571, 0.646, 6.546], [2.178, 0.969, 6.874], [9.156, 6.723, 3.972]]}}, "structure_relaxed_by_dft": {"cubic_cell_side_angstrom": 11.576, "positions_angstrom": {"Hf": [[0.475, 0.942, 3.738], [4.283, 9.296, 2.741], [7.282, 8.756, 1.487], [2.551, 3.254, 3.712], [8.83, 9.501, 6.748], [4.277, 9.714, 11.231], [2.117, 4.322, 6.686], [9.918, 10.589, 0.722], [7.533, 1.979, 8.246], [10.363, 3.83, 3.745], [9.911, 9.969, 3.676], [4.358, 0.771, 4.276], [3.63, 6.58, 5.114], [10.293, 0.414, 9.593], [7.923, 4.778, 1.753], [6.654, 4.625, 5.003]], "La": [[7.977, 1.353, 4.435], [10.046, 6.583, 0.329], [7.467, 9.909, 9.724], [1.225, 8.913, 1.337], [1.754, 6.412, 10.078], [4.753, 7.121, 8.37], [0.602, 3.018, 9.33], [4.166, 1.802, 9.905], [3.877, 6.194, 1.412], [1.844, 0.716, 0.684]], "N": [[10.879, 5.472, 4.86], [8.129, 4.194, 3.744], [0.742, 11.302, 5.349], [7.499, 6.19, 5.82], [4.416, 0.932, 6.34], [10.357, 1.939, 4.562], [3.957, 5.302, 6.752], [11.329, 11.163, 2.334], [10.904, 8.184, 3.075], [8.118, 6.843, 1.9], [0.485, 0.642, 8.485], [2.776, 2.906, 8.004], [6.008, 0.976, 3.147], [9.172, 11.048, 5.363], [9.41, 2.309, 9.05], [9.583, 7.714, 7.516], [1.275, 6.397, 1.084], [9.272, 10.929, 8.239], [2.965, 7.871, 3.274], [7.148, 2.962, 6.427], [8.895, 0.36, 11.259], [10.087, 4.486, 1.705], [2.613, 1.234, 3.207], [6.295, 10.152, 0.117], [3.167, 10.289, 1.377], [8.493, 10.37, 2.262]], "O": [[8.328, 4.908, 11.16], [5.306, 6.064, 4.13], [0.013, 10.536, 10.967], [6.331, 0.38, 8.642], [1.629, 7.47, 5.6], [11.372, 2.069, 11.453], [5.038, 8.159, 1.057], [7.588, 2.677, 1.245], [0.799, 5.141, 7.915], [6.115, 3.159, 9.108], [6.249, 8.983, 3.221], [5.027, 9.291, 9.264], [4.407, 8.166, 6.168], [3.158, 11.284, 10.327], [11.469, 4.954, 10.623], [4.09, 10.353, 4.508], [6.793, 6.411, 9.021], [1.613, 2.687, 5.526], [4.164, 5.879, 10.382], [2.754, 10.349, 7.381], [5.883, 4.829, 1.127], [1.06, 7.996, 8.568], [8.976, 8.869, 11.549], [5.067, 1.604, 0.355], [2.298, 2.745, 11.041], [4.557, 3.123, 4.436], [3.176, 3.972, 1.94], [2.299, 5.108, 4.579], [6.857, 9.349, 6.988], [2.562, 8.546, 10.804], [0.63, 3.146, 2.932], [8.622, 8.625, 4.806]], "Y": [[6.228, 4.903, 10.496], [2.223, 9.543, 5.391], [4.857, 3.022, 6.853], [0.839, 6.592, 3.545], [8.434, 5.908, 7.724], [0.009, 6.949, 6.949], [1.528, 10.042, 9.245], [0.817, 4.07, 0.908], [6.957, 0.465, 1.086], [4.985, 10.557, 7.327], [9.331, 2.822, 11.414], [6.456, 8.067, 5.136], [5.241, 2.888, 2.01], [10.587, 0.677, 6.505], [2.166, 0.949, 6.887], [9.181, 6.727, 4.017]]}}, "run_times": ["melt and quench on the learned potential PET-MAD-S 1.6 (with VASP's single points, to correct its pressure), 6 runs (100 to 102 atoms): 7,806 to 11,979 s each on 4 vCPUs (AMD EPYC).", "r²SCAN+rVV10 relaxation in VASP, 6 runs (100 to 102 atoms): 567 to 3,722 s each on 16 vCPUs (AMD EPYC, Intel Xeon).", "r²SCAN response to a field in VASP, 4 runs (100 to 102 atoms): 2,388 to 12,914 s each on 16 vCPUs (AMD EPYC, Intel Xeon).", "r²SCAN+rVV10 force constants in VASP, 4 runs (100 to 102 atoms): 913 to 1,602 s each on 16 vCPUs (AMD EPYC, Intel Xeon).", "r²SCAN+rVV10 elastic constants in VASP, 6 runs (100 to 102 atoms): 1,638 to 4,686 s each on 16 vCPUs (AMD EPYC, Intel Xeon).", "HSE06 levels in VASP, 4 runs (100 to 102 atoms): 408 to 698 s each on 16 vCPUs (AMD EPYC, Intel Xeon).", "r²SCAN optical spectrum in VASP, 4 runs (100 to 102 atoms): 1,087 to 2,313 s each on 16 vCPUs (AMD EPYC, Intel Xeon)."]}